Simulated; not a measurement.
{"material": "amorphous Ge₃₃As₂₃Se₄₄", "family": "selector and phase-change alloys", "design": {"base": "Se", "second": "As", "second_percent": 23, "third": "Ge", "third_percent": 33, "fourth": null, "fourth_percent": 0}, "nominal_atomic_percent": {"As": 23.0, "Ge": 33.0, "Se": 44.0}, "method": "One cell of this glass, which learned potentials quenched from the melt and DFT then relaxed. One cell's values scatter about the glass's. The melts were cooled under a load, which was chosen to bring six trial glasses near their measured densities. So fast a quench leaves more disorder than a real glass has, and the composition may really crystallise or unmix. VASP then calculated the cells in r²SCAN+rVV10 at one k-point, without spin. A cell counts as relaxed if no force is over 0.15 eV/Å. A learned potential proposes how the ions follow a strain or a field, and directions in which it slides are pinned. That can leave one cell's modulus a fifth too high. The moduli are Voigt's averages, an upper bound. Neighbours are counted within 0.4 Å of the sum of their covalent radii but not across four-membered rings, and their means are over the atoms. The mean bond length averages each kind of bond's median. The formation energy is from the elements' crystals and molecules, whose runs had their own cutoff and k-meshes, with no correction. The electrons' responses are plain r²SCAN's. The spectrum is of independent electrons on a finer mesh, with the empty bands raised by HSE06's shift. Tauc's line is fitted where α is 100,000 to 400,000 per cm. The index is at 1550 nm, from that spectrum alone. The index leaves out the defects' absorption, below the Tauc gap or under 0.25 eV in r²SCAN. A nearly gapless cell's index can be a fifth from the others'.", "check_against_measurements": {"summary": "Against measurements on chalcogenide films and glasses, this method's mean error, and its root-mean-square error in a change, were: density 3% low and 4% (32 cases, and 1 with no value); Young's modulus 14% low and 20% (32 cases); index 7% high and 11% (18 cases); dielectric constant κ 4% high and 24% (8 cases, and 2 with no value); Tauc gap 22% low and 29% (27 cases). Over amorphous materials of all sorts, they were 1% high and 2% for 50 bond lengths, and 1% high and 13% for 53 coordination numbers. Between like materials the Tauc gap did no better than predicting no change. There were too few cases to judge dielectric constant κ. No formation energy or thermal conductivity was compared.", "properties": {"density": {"bar": "met", "least_change_taken_as_resolved": "10%"}, "Young's modulus": {"bar": "missed, with an error in a change of 20%, against a bar of 13% and 44% for predicting no change", "least_change_taken_as_resolved": "22%"}, "refractive index": {"bar": "missed, with an error in a change of 11%, against a bar of 3.5% and 22% for predicting no change", "least_change_taken_as_resolved": "13%"}, "mean bond length": {"bar": "missed, with an error in a change of 2.7% among films, against a bar of 2% and 22% for predicting no change", "least_change_taken_as_resolved": "4%"}, "mean coordination number": {"bar": "missed, with an error in a change of 13% (15% among films), against a bar of 10% and 69% for predicting no change", "least_change_taken_as_resolved": "17%"}}, "failed": {"Tauc gap, between like materials": "an error in a change of 29%, against a bar of 9% and 24% for predicting no change"}}, "atoms_in_the_cell": {"As": 24, "Ge": 34, "Se": 45}, "density_g_per_cm3": 4.411, "youngs_modulus_gpa": 23.706, "mean_coordination": 2.913, "mean_bond_length_angstrom": 2.427, "formation_energy_ev_per_atom": -0.09, "bulk_modulus_gpa": 18.21, "shear_modulus_gpa": 9.238, "failures": [], "structure_from_the_learned_potential": {"cubic_cell_side_angstrom": 14.214, "positions_angstrom": {"As": [[12.707, 9.304, 3.605], [3.618, 11.661, 13.606], [2.586, 3.306, 13.38], [10.149, 10.881, 1.215], [6.353, 8.919, 14.162], [0.729, 10.004, 4.308], [1.38, 3.618, 7.495], [9.57, 11.741, 3.459], [11.233, 5.506, 2.727], [11.797, 8.181, 13.384], [9.023, 2.933, 1.275], [9.107, 9.475, 4.326], [11.175, 10.657, 4.98], [1.059, 6.273, 3.984], [11.386, 3.065, 2.04], [4.907, 0.8, 13.26], [4.482, 7.194, 3.156], [10.026, 8.458, 2.308], [4.004, 2.16, 0.859], [8.503, 0.645, 6.867], [1.712, 5.172, 0.55], [13.736, 9.572, 14.01], [9.443, 4.489, 5.121], [5.598, 3.917, 1.513]], "Ge": [[10.684, 5.175, 7.099], [12.527, 6.554, 0.904], [5.193, 12.807, 2.845], [5.242, 1.285, 5.475], [9.231, 2.271, 13.118], [9.433, 13.31, 0.419], [4.327, 4.381, 9.083], [6.935, 1.767, 12.293], [8.681, 6.078, 8.376], [1.064, 6.465, 9.652], [3.965, 5.748, 1.261], [1.549, 12.443, 9.457], [1.501, 13.389, 7.186], [2.508, 10.114, 7.2], [1.733, 6.609, 6.57], [7.937, 7.653, 1.372], [6.497, 5.023, 13.721], [2.493, 1.407, 7.063], [2.871, 13.155, 3.834], [13.286, 6.593, 12.155], [0.441, 12.437, 3.918], [8.386, 9.244, 9.655], [9.706, 2.653, 9.638], [4.868, 9.235, 1.887], [12.538, 10.748, 1.621], [11.063, 10.62, 9.445], [5.445, 7.939, 8.255], [9.17, 0.191, 9.451], [10.951, 2.635, 4.451], [5.497, 13.02, 0.327], [1.168, 14.155, 12.647], [13.057, 5.368, 4.452], [13.575, 11.96, 10.346], [8.059, 2.999, 6.442]], "Se": [[6.813, 6.662, 3.27], [13.811, 13.619, 5.806], [13.065, 9.645, 10.299], [1.888, 4.282, 2.89], [2.791, 10.409, 9.512], [6.848, 0.478, 10.315], [7.651, 3.891, 8.698], [2.933, 1.346, 4.55], [4.75, 1.194, 7.81], [5.742, 10.614, 3.593], [3.848, 8.342, 6.351], [6.179, 9.992, 9.216], [1.408, 7.026, 12.081], [9.89, 9.394, 7.811], [0.315, 7.897, 1.376], [2.627, 14.087, 10.736], [7.474, 12.042, 13.778], [6.519, 13.695, 4.649], [10.165, 3.876, 11.64], [0.49, 2.087, 13.333], [6.211, 3.353, 4.972], [3.373, 4.716, 6.601], [0.233, 9.881, 6.661], [3.386, 12.195, 6.154], [8.568, 7.043, 10.538], [13.383, 12.861, 12.503], [9.36, 10.846, 11.09], [1.883, 3.958, 9.85], [8.412, 0.732, 1.908], [2.211, 13.312, 0.382], [8.665, 5.988, 14.019], [13.191, 13.005, 2.169], [10.448, 0.306, 12.791], [12.359, 6.671, 6.378], [12.908, 4.736, 13.639], [11.965, 12.694, 8.766], [7.128, 7.039, 6.819], [12.821, 6.093, 9.933], [5.041, 6.993, 13.455], [13.229, 3.07, 5.066], [4.37, 6.74, 9.918], [2.839, 10.094, 1.079], [11.524, 3.257, 8.198], [10.411, 0.485, 5.403], [6.095, 3.958, 11.66]]}}, "structure_relaxed_by_dft": {"cubic_cell_side_angstrom": 14.332, "positions_angstrom": {"As": [[12.881, 9.185, 3.671], [3.69, 11.747, 13.91], [2.678, 3.304, 13.449], [10.308, 10.753, 1.295], [6.379, 8.983, 0.003], [0.802, 9.847, 4.376], [1.318, 3.95, 7.808], [9.737, 11.67, 3.516], [11.375, 5.382, 2.547], [11.972, 8.273, 13.492], [9.063, 2.971, 1.218], [9.311, 9.349, 4.381], [11.36, 10.574, 5.029], [1.096, 6.007, 4.039], [11.441, 2.91, 2.0], [5.04, 0.651, 13.453], [4.588, 7.124, 3.188], [10.15, 8.382, 2.271], [4.107, 2.157, 0.798], [8.449, 0.715, 6.878], [1.81, 5.025, 0.726], [13.953, 9.603, 14.197], [9.414, 4.471, 5.039], [5.752, 3.892, 1.429]], "Ge": [[10.657, 5.253, 6.992], [12.729, 6.522, 0.762], [5.277, 12.682, 3.048], [5.167, 1.15, 5.377], [9.276, 2.175, 13.209], [9.588, 13.432, 0.774], [4.257, 4.515, 9.253], [6.981, 1.722, 12.391], [8.734, 6.216, 8.28], [1.208, 7.01, 9.667], [4.094, 5.723, 1.254], [1.564, 12.729, 9.521], [1.486, 13.777, 7.236], [2.547, 10.226, 7.331], [1.445, 6.331, 6.641], [8.017, 7.671, 1.323], [6.58, 5.073, 13.759], [2.194, 1.78, 6.517], [2.944, 12.918, 3.899], [13.476, 6.847, 12.103], [0.5, 12.293, 4.038], [8.463, 9.461, 9.703], [9.644, 2.762, 9.607], [4.94, 9.226, 1.984], [12.713, 10.673, 1.711], [11.054, 11.063, 9.643], [5.523, 8.155, 8.29], [9.093, 0.327, 9.41], [10.945, 2.622, 4.454], [5.616, 13.034, 0.564], [1.273, 14.256, 12.889], [13.116, 5.289, 4.347], [13.731, 12.256, 10.512], [7.975, 3.059, 6.38]], "Se": [[6.933, 6.604, 3.208], [13.846, 13.354, 5.898], [13.063, 9.986, 10.365], [1.868, 3.987, 2.944], [2.731, 10.608, 9.633], [6.777, 0.648, 10.278], [7.613, 4.054, 8.63], [3.173, 1.009, 4.017], [4.406, 1.286, 7.607], [6.012, 10.503, 3.652], [4.02, 8.616, 6.458], [6.233, 10.156, 9.368], [1.396, 7.586, 12.101], [9.922, 9.945, 7.874], [0.399, 7.814, 1.367], [2.696, 14.236, 10.968], [7.611, 11.946, 0.014], [6.588, 13.679, 4.815], [10.191, 3.79, 11.692], [0.58, 2.065, 13.557], [6.144, 3.248, 4.866], [3.404, 4.792, 6.795], [0.308, 9.81, 6.743], [3.329, 12.369, 6.36], [8.796, 7.198, 10.437], [13.683, 12.893, 12.785], [9.318, 11.014, 11.284], [1.831, 4.54, 10.13], [8.26, 0.868, 1.923], [2.354, 13.484, 0.535], [8.73, 6.075, 14.004], [13.413, 12.904, 2.26], [10.418, 0.136, 13.044], [12.31, 6.72, 6.163], [13.187, 4.861, 13.453], [11.952, 13.229, 9.237], [7.248, 7.363, 6.821], [13.072, 6.51, 9.838], [5.029, 6.998, 13.598], [13.191, 3.058, 5.168], [4.616, 6.893, 10.007], [2.896, 10.169, 1.263], [11.515, 3.45, 8.268], [10.411, 0.507, 5.483], [6.104, 3.921, 11.77]]}}, "run_times": ["melt and quench on a learned NEP in LAMMPS, and an anneal on PET-MAD-S 1.6, 6 runs (97 to 103 atoms): 1,132 to 1,187 s each on 4 vCPUs (AMD EPYC).", "r²SCAN+rVV10 relaxation in VASP, 6 runs (97 to 103 atoms): 384 to 1,350 s each on 16 vCPUs (AMD EPYC).", "r²SCAN response to a field in VASP, 4 runs (97 to 103 atoms): 1,810 to 2,389 s each on 16 vCPUs (AMD EPYC).", "r²SCAN+rVV10 force constants in VASP, 4 runs (97 to 103 atoms): 496 to 1,154 s each on 16 vCPUs (AMD EPYC, Intel Xeon).", "r²SCAN+rVV10 elastic constants in VASP, 6 runs (97 to 103 atoms): 771 to 1,140 s each on 16 vCPUs (AMD EPYC, Intel Xeon).", "HSE06 levels in VASP, 4 runs (97 to 103 atoms): 113 to 344 s each on 16 vCPUs (AMD EPYC, Intel Xeon).", "r²SCAN optical spectrum in VASP, 4 runs (97 to 103 atoms): 422 to 561 s each on 16 vCPUs (AMD EPYC, Intel Xeon)."]}